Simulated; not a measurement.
{"formula": "BaZnGaF7", "space_group": "P2_1/c", "property": "elastic stiffness", "method": {"name": "r²SCAN, from the stresses under strains of about 1% with the atoms relaxed, at 0 K", "program": "dft", "known_error": "In our tests of r²SCAN on semiconductors and insulators without moments, the bulk modulus was typically 6% from the measured one (167 crystals), and the shear modulus 4%, mostly too high (57)."}, "notes": ["The constants are the independent ones, in Voigt's notation, with x along a and y in the plane of a and b.", "The first three moduli are a polycrystal's, as Hill's means of Reuss's and Voigt's bounds, and they give the sound speeds and the Debye temperature. The hydrostatic bulk modulus is a single crystal's, in the limit of zero pressure. The minimum conductivity is Cahill's estimate of what vibrations alone would carry in the same solid fully disordered, at high temperature, and isn't the crystal's.", "An elastically stable crystal can still have unstable vibrations.", "The remaining notes are on the crystal's structure and ground state.", "The gap of a halide in r²SCAN is typically 25 to 35% too narrow, by our tests."], "values": {"bulk_modulus_GPa": 67.4, "shear_modulus_GPa": 27.3, "young_modulus_GPa": 72.1, "poisson_ratio": 0.32, "elastically_stable": true, "elastic_constants_GPa": {"C11": 91.6, "C12": 46.0, "C13": 52.2, "C22": 142, "C23": 48.1, "C33": 96.1, "C44": 33.1, "C55": 32.8, "C66": 20.0, "C15": 10.6, "C25": 7.0, "C35": 4.4, "C46": 9.6}, "density_g_per_cm3": 5.14, "hydrostatic_bulk_modulus_GPa": 65.6, "bulk_modulus_bounds_GPa": [65.6, 69.2], "shear_modulus_bounds_GPa": [25.1, 29.4], "universal_anisotropy_index": 0.91, "bulk_over_shear_modulus": 2.47, "young_moduli_along_x_y_z_GPa": [58.2, 112, 62.2], "linear_compressibilities_along_x_y_z_per_TPa": [6.66, 3.25, 5.32], "longitudinal_sound_speed_km_per_s": 4.49, "transverse_sound_speed_km_per_s": 2.3, "mean_sound_speed_km_per_s": 2.58, "debye_temperature_K": 326, "minimum_lattice_thermal_conductivity_W_per_m_K": 0.91}, "structure": {"cell": {"a": 5.381, "b": 10.792, "c": 9.053, "beta": 94.91}, "sites": [["Ba", "4e", 0.2221, 0.1682, 0.0406], ["Zn", "4e", 0.1825, 0.5631, 0.1145], ["Ga", "4e", 0.31, 0.6204, 0.7388], ["F", "4e", 0.0152, 0.5209, 0.7254], ["F", "4e", 0.1106, 0.7329, 0.2096], ["F", "4e", 0.1509, 0.095, 0.5018], ["F", "4e", 0.2886, 0.5919, 0.5304], ["F", "4e", 0.3327, 0.6511, 0.9431], ["F", "4e", 0.4007, 0.2112, 0.7798], ["F", "4e", 0.4997, 0.5294, 0.2376]], "relaxed_in": "r²SCAN", "starting_structure": "a measured one from the Crystallography Open Database"}, "ground_state": {"method": "r²SCAN", "program": "dft", "energy_above_hull_meV_per_atom": 0, "magnetic_order": "none"}, "run_times": {"this_property": ["r²SCAN relaxation in a fixed cell for the elastic constants, 3 runs (40 atoms, 40 k-points): from 2.8 min to 7.7 min (both of those: 4 steps) on 4 vCPUs, summing to 14 min.", "r²SCAN relaxation in a fixed cell for the elastic constants, 4 runs (40 atoms, 40 k-points): from 31 s to 1.8 min (both of those: 5 steps) on 16 vCPUs, summing to 3.4 min.", "r²SCAN relaxation in a fixed cell for the elastic constants, 2 runs (40 atoms, 40 k-points): 3 s (1 step) and 4 s (5 steps) on one H100 GPU.", "Together these used 1.8 vCPU-hours and 7 s of an H100."]}}